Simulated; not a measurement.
{"series": "Au in conducting borides, oxides and phosphides, on a metal's site", "what_changes": "the host", "about": "These values are gathered from the members' own records, and the series may have further members that aren't given here. A pair of members is compared in the methods that have both. The methods disagree on it if two put it in opposite orders, each by more than any stated margin, and it's otherwise too close to tell if one is within that margin. Signs are counted likewise. A percentage is null where the mean size is within the margin. Agreement between methods doesn't show that they're right.", "quantities": [{"quantity": "the solution energy from the guest's element, with the replaced atom going to its own pure element, in eV", "methods_and_checks": [{"for": ["TiB₂ (Ti site)", "ZrB₂ (Zr site)", "NbB₂ (Nb site)", "MoP (Mo site)", "TaB₂ (Ta site)", "IrO₂ (Ir site)"], "about": "Calculated in the DFT code at 0 K, at r²SCAN's structures, which began from a learned potential's search. The other methods are single points. These solution energies haven't been checked against measurements."}, {"for": ["RuO₂ (Ru site)"], "about": "The other methods are single points. These solution energies haven't been checked against measurements."}], "members": [{"member": "TiB₂ (Ti site)", "note": "Its own record lists a doubt.", "r²SCAN": 7.78, "PBEsol": 7.5, "RPBE": 7.25, "optB86b-vdW": 7.44}, {"member": "ZrB₂ (Zr site)", "note": "Its own record lists a doubt.", "r²SCAN": 6.74, "PBEsol": 6.61, "RPBE": 6.37, "optB86b-vdW": 6.53}, {"member": "NbB₂ (Nb site)", "note": "Its own record lists a doubt.", "r²SCAN": 5.51, "PBEsol": 5.45, "RPBE": 5.28, "optB86b-vdW": 5.32}, {"member": "MoP (Mo site)", "r²SCAN": 3.67, "PBEsol": 3.59, "RPBE": 3.46, "optB86b-vdW": 3.51}, {"member": "RuO₂ (Ru site)"}, {"member": "TaB₂ (Ta site)", "note": "Its own record lists a doubt.", "r²SCAN": 5.23, "PBEsol": 5.17, "RPBE": 4.9, "optB86b-vdW": 5.01}, {"member": "IrO₂ (Ir site)", "r²SCAN": 3.68, "PBEsol": 3.32, "RPBE": 3.21, "optB86b-vdW": 3.37}]}, {"quantity": "the migration barrier of the guest and a vacancy as a pair, along the easiest direction, in eV", "methods_and_checks": [{"for": ["TiB₂ (Ti site)", "ZrB₂ (Zr site)", "NbB₂ (Nb site)", "MoP (Mo site)", "TaB₂ (Ta site)", "IrO₂ (Ir site)"], "about": "Calculated in the DFT code at 0 K, at r²SCAN's structures, which began from a learned potential's search. The other methods are single points. In compounds, activation energies were on average 51% off the measured ones, and 9 of 10 were too high. That misses our mark for the values."}, {"for": ["RuO₂ (Ru site)"], "about": "The other methods are single points. In compounds, activation energies were on average 51% off the measured ones, and 9 of 10 were too high. That misses our mark for the values."}], "members": [{"member": "TiB₂ (Ti site)", "note": "A host atom's hop limits the path, and atoms can take wrong sites well under its top. Cycles with two host atoms on wrong sites weren't tried, so the barrier is an upper bound. Its own record lists a doubt.", "r²SCAN": 5.22, "PBEsol": 5.35, "RPBE": 5.0, "optB86b-vdW": 5.17}, {"member": "ZrB₂ (Zr site)", "note": "Its own record lists a doubt.", "r²SCAN": 4.77, "PBEsol": 4.86, "RPBE": 4.64, "optB86b-vdW": 4.73}, {"member": "NbB₂ (Nb site)", "note": "Its own record lists a doubt.", "r²SCAN": 5.61, "PBEsol": 5.92, "RPBE": 5.51, "optB86b-vdW": 5.61}, {"member": "MoP (Mo site)", "note": "Its own record lists a doubt.", "r²SCAN": 3.86, "PBEsol": 4.06, "RPBE": 3.74, "optB86b-vdW": 3.9}, {"member": "RuO₂ (Ru site)"}, {"member": "TaB₂ (Ta site)", "note": "Its own record lists a doubt.", "r²SCAN": 5.69, "PBEsol": 5.94, "RPBE": 5.5, "optB86b-vdW": 5.61}, {"member": "IrO₂ (Ir site)", "note": "Its own record lists a doubt.", "r²SCAN": 4.64, "PBEsol": 4.39, "RPBE": 3.87, "optB86b-vdW": 4.26}]}, {"quantity": "the activation energy at a fixed concentration of vacancies, in eV", "methods_and_checks": [{"for": ["TiB₂ (Ti site)", "ZrB₂ (Zr site)", "NbB₂ (Nb site)", "MoP (Mo site)", "TaB₂ (Ta site)", "IrO₂ (Ir site)"], "about": "Calculated in the DFT code at 0 K, at r²SCAN's structures, which began from a learned potential's search. The other methods are single points. In compounds, activation energies were on average 51% off the measured ones, and 9 of 10 were too high. That misses our mark for the values."}, {"for": ["RuO₂ (Ru site)"], "about": "The other methods are single points. In compounds, activation energies were on average 51% off the measured ones, and 9 of 10 were too high. That misses our mark for the values."}], "members": [{"member": "TiB₂ (Ti site)", "note": "A host atom's hop limits the path, and atoms can take wrong sites well under its top. Cycles with two host atoms on wrong sites weren't tried, so the barrier is an upper bound. Its own record lists a doubt.", "r²SCAN": 4.7, "PBEsol": 4.87, "RPBE": 4.51, "optB86b-vdW": 4.7}, {"member": "ZrB₂ (Zr site)", "note": "Its own record lists a doubt.", "r²SCAN": 4.12, "PBEsol": 4.33, "RPBE": 4.07, "optB86b-vdW": 4.18}, {"member": "NbB₂ (Nb site)", "note": "Its own record lists a doubt.", "r²SCAN": 4.59, "PBEsol": 5.12, "RPBE": 4.63, "optB86b-vdW": 4.74}, {"member": "MoP (Mo site)", "note": "Its own record lists a doubt.", "r²SCAN": 3.47, "PBEsol": 3.77, "RPBE": 3.39, "optB86b-vdW": 3.59}, {"member": "RuO₂ (Ru site)"}, {"member": "TaB₂ (Ta site)", "note": "Its own record lists a doubt.", "r²SCAN": 4.51, "PBEsol": 4.97, "RPBE": 4.44, "optB86b-vdW": 4.57}, {"member": "IrO₂ (Ir site)", "note": "Its own record lists a doubt.", "r²SCAN": 4.46, "PBEsol": 4.29, "RPBE": 3.78, "optB86b-vdW": 4.16}]}, {"quantity": "the binding energy of the lowest pair of the guest and a vacancy, positive where they attract, in eV", "methods_and_checks": [{"for": ["TiB₂ (Ti site)", "ZrB₂ (Zr site)", "NbB₂ (Nb site)", "MoP (Mo site)", "TaB₂ (Ta site)", "IrO₂ (Ir site)"], "about": "Calculated in the DFT code at 0 K, at r²SCAN's structures, which began from a learned potential's search. The other methods are single points. In compounds, activation energies were on average 51% off the measured ones, and 9 of 10 were too high. That misses our mark for the values."}, {"for": ["RuO₂ (Ru site)"], "about": "The other methods are single points. In compounds, activation energies were on average 51% off the measured ones, and 9 of 10 were too high. That misses our mark for the values."}], "members": [{"member": "TiB₂ (Ti site)", "note": "A host atom's hop limits the path, and atoms can take wrong sites well under its top. Cycles with two host atoms on wrong sites weren't tried, so the barrier is an upper bound. Its own record lists a doubt.", "r²SCAN": 0.52, "PBEsol": 0.48, "RPBE": 0.49, "optB86b-vdW": 0.47}, {"member": "ZrB₂ (Zr site)", "note": "Its own record lists a doubt.", "r²SCAN": 0.65, "PBEsol": 0.53, "RPBE": 0.58, "optB86b-vdW": 0.55}, {"member": "NbB₂ (Nb site)", "note": "Its own record lists a doubt.", "r²SCAN": 1.02, "PBEsol": 0.8, "RPBE": 0.88, "optB86b-vdW": 0.86}, {"member": "MoP (Mo site)", "note": "Its own record lists a doubt.", "r²SCAN": 0.39, "PBEsol": 0.3, "RPBE": 0.35, "optB86b-vdW": 0.31}, {"member": "RuO₂ (Ru site)"}, {"member": "TaB₂ (Ta site)", "note": "Its own record lists a doubt.", "r²SCAN": 1.18, "PBEsol": 0.97, "RPBE": 1.05, "optB86b-vdW": 1.04}, {"member": "IrO₂ (Ir site)", "note": "Its own record lists a doubt.", "r²SCAN": 0.18, "PBEsol": 0.1, "RPBE": 0.09, "optB86b-vdW": 0.1}]}]}